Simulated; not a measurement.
{"formula": "Na4MgNp3N8", "space_group": "R-3m", "property": "Bader charges", "method": {"name": "r²SCAN, with Bader's analysis of the density", "program": "our DFT code", "known_error": "In our tests on over 100 crystals, our DFT code's and VASP's mean charges of an element differed by 0.01 e in the median, and by about 0.3 e at most, in perchlorates, where our DFT code's match a calculation with all the electrons."}, "notes": ["Sites are numbered by element in the order of the structure's list, and are given only where an element's atoms differ by 0.05 e or more.", "A Bader charge is not an oxidation state: in a salt it's usually smaller, and in an alloy it also counts how the atoms share the space.", "Our own script averages the atoms' charges, and gives any maximum of the density on a bond between two like atoms of a non-metal or metalloid to those atoms.", "The values leave out spin–orbit coupling.", "The remaining notes are on the crystal's structure and ground state.", "A partly filled 5f shell has several states in r²SCAN, and a calculation can end in one that is up to 0.1 eV per atom above the lowest, with another gap and another ranking of the magnetic orders.", "The ground state's moments on neptunium are the spins alone, without the orbital moments that spin–orbit coupling brings. The real moments on neptunium, and their order, may be quite different, or they may vanish.", "r²SCAN puts the filled 5f levels of neptunium too high and the empty ones too low, so the real gap may be much wider than r²SCAN's.", "With spin–orbit coupling a gap in r²SCAN is usually too narrow, so it needn't be nearer the real one than the gap without.", "r²SCAN can choose the wrong magnetic order, or give one to a crystal that really has none."], "caution": "The crystal's structure or ground state is in some doubt; see the notes after the results.", "structure": {"cell": {"a": 6.779, "c": 16.707}, "sites": [["Na", "3a", 0, 0, 0], ["Na", "9e", 0.5, 0, 0], ["Mg", "3b", 0, 0, 0.5], ["Np", "9d", 0.5, 0, 0.5], ["N", "6c", 0, 0, 0.2304], ["N", "18h", 0.1543, 0.8457, 0.1055]], "relaxed_in": "r²SCAN", "starting_structure": "a calculated one from the Alexandria database"}, "values": {"mean_charges_e": {"Na": 0.84, "Mg": 1.73, "Np": 2.3, "N": -1.5}, "charges_of_unlike_sites_e": {"N1": -1.46, "N2": -1.52}, "mean_basin_volumes_Å3": {"Na": 8.8, "Mg": 5.6, "Np": 15.3, "N": 16.9}}, "ground_state": {"method": "r²SCAN", "program": "our DFT code", "energy_above_hull_meV_per_atom": 24, "magnetic_order": "ferrimagnetic", "kind_of_order_is_decided_in_this_method": false}, "notes_on_the_results": {"notes": ["The remaining notes are on the crystal's structure and ground state.", "The magnetic order is undecided, since the lowest states are too close to rank with confidence."]}, "run_times": {"this_property": ["Our DFT code, r²SCAN single point with Bader charges (16 atoms, 6×6×6 k-mesh, spin-polarised): 56 s on 16 vCPUs (Intel Xeon)."]}}